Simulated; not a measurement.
{"formula": "AgSO4", "space_group": "P-1", "property": "effective masses", "method": {"name": "r²SCAN without spin–orbit coupling or phonons, as the bare bands' conductivity masses, averaged over each edge's carriers at 300 K", "program": "The DFT code and BoltzTraP2 26.3.1", "known_error": "We have no test on magnets, whose masses depend strongly on the functional."}, "notes": ["A carrier's mass is the harmonic mean over directions.", "The distance to the next band is the least at one k-point, among the states within 0.1 eV of the edge.", "The moments are held in their order, which a real crystal may have lost at 300 K. Another order, even of nearly the same energy, can halve or double a heavy mass.", "The remaining notes are on the crystal's structure and ground state.", "r²SCAN can choose the wrong magnetic order, or give one to a crystal that really has none."], "caution": "Some of these results are doubtful; see the notes after them.", "values": {"electron_mass_mₑ": 2.5, "electron_masses_by_direction_mₑ": {"at 44° from b": 1.0, "at 41° from the normal to the bc plane": 4.3, "at 46° from b": 41}, "electron_density_of_states_mass_mₑ": 5.3, "effective_density_of_conduction_states_at_300_K_per_cm3": 3.1e+20, "distance_to_the_next_conduction_band_of_its_spin_eV": 0.04, "hole_mass_mₑ": 3.0, "hole_masses_by_direction_mₑ": {"at 32° from the normal to the ab plane": 1.3, "at 39° from a": 5.5, "at 35° from the normal to the bc plane": 18}, "hole_density_of_states_mass_mₑ": 8.4, "effective_density_of_valence_states_at_300_K_per_cm3": 6.1e+20, "distance_to_the_next_valence_band_of_its_spin_eV": 0.01}, "structure": {"cell": {"a": 4.683, "b": 4.774, "c": 8.202, "alpha": 74.15, "beta": 84.31, "gamma": 68.44}, "sites": [["Ag", "1a", 0, 0, 0], ["Ag", "1f", 0.5, 0, 0.5], ["S", "2i", 0.0832, 0.6058, 0.7408], ["O", "2i", 0.0935, 0.2827, 0.7611], ["O", "2i", 0.2262, 0.6156, 0.8916], ["O", "2i", 0.2376, 0.1692, 0.2704], ["O", "2i", 0.2556, 0.6756, 0.5839]], "relaxed_in": "r²SCAN", "starting_structure": "a calculated one from the Materials Project"}, "ground_state": {"method": "r²SCAN", "program": "dft", "energy_above_hull_meV_per_atom": 0, "magnetic_order": "antiferromagnetic"}, "notes_on_the_results": {"notes": ["The gap of these bands, 0.63 eV, is well under HSE06's, 2.00, so their edges may be other states than the real ones, or have other shapes.", "The magnetic cell is twice as large as the crystal's primitive cell. That folds the bands, so the next band can be the same one, brought from another wavevector.", "The remaining notes are on the crystal's structure and ground state.", "Without a U, the gap in r²SCAN of a compound with moments on an open d shell can be several times too narrow."]}, "run_times": {"this_property": ["r²SCAN single point with band energies, 5 runs (24 atoms, 128 k-points, spin-polarised): from 21 s (bands at 91 k-points) to 78 s (bands at 320 k-points) on 16 vCPUs (AMD EPYC), summing to 4.4 min.", "BoltzTraP2, band interpolation and Boltzmann transport (24 atoms, 8 bands, 618 irreducible k-points): 12 s on 4 vCPUs (AMD EPYC).", "Together these used 71 vCPU-minutes."]}}